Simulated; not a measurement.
{"formula": "Ti3PtZn2", "space_group": "P4mm", "property": "relaxed structure and formation energy", "method": {"name": "r²SCAN", "program": "dft", "known_error": "On alloys and other crystals with few anions or none in our tests, it missed measured formation enthalpies by 0.05 eV per atom and volumes by 1.5% on average. Its competing phases and elements may have used any of our builds. Put on one zero, their energies agreed within 0.13 meV per atom in nine of ten, but about one magnetic run in fifty ended in another state."}, "notes": ["A learned potential took the relaxation's first steps, and DFT finished it. No distortion of lower symmetry was looked for, except any that an order of spins or orbitals brings, so the crystal may be unstable against one.", "The values with spin–orbit coupling rest on a further run, with no atom moved and the spins started along c. All the others leave it out.", "The hull is built from a list of measured and predicted phases of these elements, in the same method. Most of those were relaxed by a learned potential and then loosely by DFT, which in a few left the potential's cell as it was.", "In our tests the cohesive energies of 22 transition metals missed by 0.4 eV per atom on average, and a compound carries its elements' errors in proportion.", "The states at the Fermi level are averaged over about 0.1 eV.", "A label such as Ti1 counts that element's sites, in the structure's order.", "The formation energy is relative to ω-Ti (lower in r²SCAN than its usual form), fcc Pt and hcp Zn.", "Our list of phases has no other structure of this formula, so none was compared."], "caution": "Some of these results are doubtful; see the notes after them.", "values": {"formation_energy_eV_per_atom": -0.467, "energy_above_hull_meV_per_atom": 84, "cohesive_energy_eV_per_atom": 4.25, "band_gap_eV": 0.0, "states_at_fermi_level_per_eV_per_atom": 0.54, "unenhanced_sommerfeld_coefficient_mJ_per_K2_per_mol_of_atoms": 1.28, "density_g_per_cm3": 8.35, "volume_Å3_per_atom": 15.56, "magnetic_order": "antiferromagnetic", "kind_of_order_is_decided_in_this_method": true, "net_moment_μB_per_formula_unit": 0.0, "formation_energy_with_spin_orbit_eV_per_atom": -0.461, "band_gap_with_spin_orbit_eV": 0.0, "states_at_fermi_level_with_spin_orbit_per_eV_per_atom": 0.53, "dimensions_of_bonding": 3, "is_polar": true, "nearest_neighbours_Å": {"Ti–Pt": 2.64, "Ti–Zn": 2.71}, "neighbours": {"Ti1": "4 Pt at 2.64 Å, 5 Zn (4 at 2.77 and 1 at 2.79 Å) and 5 Ti (1 at 3.04 and 4 at 3.24 Å)", "Ti2": "5 Zn (4 at 2.73 and 1 at 3.09 Å) and 9 Ti (4 at 2.81, 1 at 3.04 and 4 at 3.24 Å)", "Ti3": "5 Zn (4 at 2.71 and 1 at 3.11 Å), 8 Ti (4 at 2.81 and 4 at 3.24 Å) and 1 Pt at 2.92 Å", "Pt": "5 Ti (4 at 2.64 and 1 at 2.92 Å) and 5 Zn (4 at 2.71 and 1 at 2.89 Å)", "Zn1": "6 Ti (4 at 2.71, 1 at 2.79 and 1 at 3.09 Å) and 4 Pt at 2.71 Å", "Zn2": "9 Ti (4 at 2.73, 4 at 2.77 and 1 at 3.11 Å) and 1 Pt at 2.89 Å"}, "shortest_distances_of_other_pairs_Å": {"Pt–Pt": 3.24, "Zn–Zn": 3.24}, "lowest_mixture_of_other_formulas": [{"formula": "Ti3Pt", "space_group": "Pm-3n", "share_of_atoms": 0.4, "formation_energy_eV_per_atom": -0.694, "structure_is_from": "the Materials Project"}, {"formula": "TiZn2", "space_group": "P6_3/mmc", "share_of_atoms": 0.4, "formation_energy_eV_per_atom": -0.29, "structure_is_from": "the Materials Project"}, {"formula": "TiPtZn", "space_group": "Cmcm", "share_of_atoms": 0.2, "formation_energy_eV_per_atom": -0.786, "structure_is_by_analogy": true}], "energy_above_that_mixture_meV_per_atom": 84}, "structure": {"cell": {"a": 3.236, "c": 8.918}, "sites": [["Ti", "1a", 0, 0, 0], ["Ti", "1a", 0, 0, 0.3414], ["Ti", "1b", 0.5, 0.5, 0.5242], ["Pt", "1b", 0.5, 0.5, 0.8514], ["Zn", "1a", 0, 0, 0.6877], ["Zn", "1b", 0.5, 0.5, 0.1754]], "relaxed_in": "r²SCAN", "before_relaxation": {"source": "a calculated one from the Open Quantum Materials Database", "space_group": "P4mm", "cell": {"a": 3.227, "c": 9.02}, "sites": [["Ti", "1a", 0, 0, 0], ["Ti", "1a", 0, 0, 0.3416], ["Ti", "1b", 0.5, 0.5, 0.5207], ["Pt", "1b", 0.5, 0.5, 0.8505], ["Zn", "1a", 0, 0, 0.687], ["Zn", "1b", 0.5, 0.5, 0.1735]]}}, "notes_on_the_results": {"notes": ["Only some starts reach its moments, and DFT often gives such a metal moments that the real one lacks, so this one's may not be real."]}, "run_times": {"relaxation_and_ground_state": ["The learned potential PET-MAD, first guess at the structure, which DFT may not use (6 atoms): 15 s on 4 vCPUs (AMD EPYC).", "r²SCAN single point, 15 runs: from 7 s (6 atoms, 324 k-points, spin-polarised, light settings) to 57 s (12 atoms, 192 k-points, spin-polarised, light settings) on 4 vCPUs, summing to 4.8 min.", "r²SCAN single point, 2 runs (12 atoms, spin-polarised): 19 s (486 k-points) and 22 s (192 k-points, light settings) on 16 vCPUs (AMD EPYC).", "r²SCAN relaxation, 2 runs (6 atoms, 384 k-points): 15 s (6 steps) and 16 s (5 steps) on 4 vCPUs (Intel Xeon).", "r²SCAN relaxation (12 atoms, 486 k-points, spin-polarised, 5 steps): 27 s on 16 vCPUs (AMD EPYC).", "r²SCAN single point with band energies (12 atoms, 486 k-points, bands at 126 k-points, spin-polarised): 35 s on 16 vCPUs (AMD EPYC).", "r²SCAN single point with density of states (12 atoms, 128 k-points, 1,024-point k-mesh for the density of states, spin-polarised): 22 s on 16 vCPUs (AMD EPYC).", "r²SCAN+SOC single point with density of states (12 atoms, 128 k-points, 1,024-point k-mesh for the density of states): 99 s on 16 vCPUs (Intel Xeon).", "Together these used 82 vCPU-minutes."]}}